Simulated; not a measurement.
{"formula": "LaSb", "space_group": "Fm-3m", "property": "relaxed structure and formation energy", "method": {"name": "r²SCAN+rVV10", "program": "our DFT code", "known_error": "On compounds with a large volume per atom in our tests, it missed measured formation enthalpies by 0.06 eV per atom and volumes by 1.7% on average. Its competing phases and elements may have used one too. Put on one zero, their energies agreed within 0.13 meV per atom in nine of ten, but about one magnetic run in fifty ended in another state."}, "notes": ["A learned potential took the relaxation's first steps, and DFT finished it. No distortion of lower symmetry was looked for, except any that an order of spins or orbitals brings, so the crystal may be unstable against one.", "The values with spin–orbit coupling rest on a further run, with no atom moved. All the others leave it out.", "The hull is built from a list of measured and predicted phases of these elements, in the same method. Most of those were relaxed by a learned potential and then loosely by DFT, which in a few left the potential's cell as it was.", "The states at the Fermi level are averaged over about 0.1 eV.", "The formation energy is relative to double hcp La and rhombohedral Sb."], "values": {"formation_energy_eV_per_atom": -1.52, "energy_above_hull_meV_per_atom": 0, "cohesive_energy_eV_per_atom": 5.03, "band_gap_eV": 0.0, "states_at_fermi_level_per_eV_per_atom": 0.07, "unenhanced_sommerfeld_coefficient_mJ_per_K2_per_mol_of_atoms": 0.17, "density_g_per_cm3": 6.21, "volume_Å3_per_atom": 34.83, "magnetic_order": "none", "formation_energy_with_spin_orbit_eV_per_atom": -1.525, "band_gap_with_spin_orbit_eV": 0.0, "states_at_fermi_level_with_spin_orbit_per_eV_per_atom": 0.1, "dimensions_of_bonding": 3, "is_polar": false, "nearest_neighbours_Å": {"La–Sb": 3.27}, "neighbours": {"La": "6 Sb at 3.27 Å [octahedron]", "Sb": "6 La at 3.27 Å [octahedron]"}, "lowest_mixture_of_other_formulas": [{"formula": "La4Sb3", "space_group": "I-43d", "share_of_atoms": 0.7, "formation_energy_eV_per_atom": -1.338, "structure_is_from": "the Materials Project"}, {"formula": "LaSb2", "space_group": "Cmce", "share_of_atoms": 0.3, "formation_energy_eV_per_atom": -1.043, "structure_is_from": "the Materials Project"}], "energy_above_that_mixture_meV_per_atom": -270}, "measured": ["Measured at an unlisted temperature: a = 6.490 Å (Abdusalyamova et al., Journal of the Less-Common Metals 166, 221, 1990; COD 1537613). The relaxed volume is 1.9% larger.", "The measured enthalpy of formation is −1.353 ± 0.022 eV per atom, at 300 K, by direct synthesis calorimetry, taken here to be of the form with space group Fm-3m (Borzone et al., Journal of the Less-Common Metals, 1979).", "The measured topological class is trivial, at 30 K, by angle-resolved photoemission, on a single crystal (Zeng et al., arXiv:1604.08142, 2016).", "The measured bulk modulus is 71.5 ± 3 GPa, from the lattice constant under pressure (quoted by Singh et al., Turkish Journal of Physics, 2008).", "A measured enthalpy of formation is usually for about 298 K, and from the elements in their standard states. It includes zero-point motion and the heat that the compound and its elements take up from 0 K, which a calculated formation energy leaves out.", "Measured: Sommerfeld coefficient 0.4 mJ/(K²·mol of atoms) (NaCl type).", "Measured: band gap 0 eV (NaCl type, a metal, no gap).", "Measured: cohesive energy 913 kJ/mol (heats of formation).", "Measured: cohesive energy 913 kJ/mol, or 4.73 eV per atom (heats of formation).", "Measured: formation enthalpy -261.1 kJ/mol (300 K, direct-reaction isoperibol calorimetry).", "Measured: formation enthalpy -70.8 kcal/mol (NaCl type).", "Measured: formation enthalpy -261.1 kJ/mol, or -1.353 eV/atom (300 K, direct-reaction isoperibol calorimetry).", "Measured: volume 34.17 Å³/atom (diffraction).", "Measured: volume 33.93 Å³/atom (diffraction)."], "structure": {"cell": {"a": 6.532}, "sites": [["La", "4a", 0, 0, 0], ["Sb", "4b", 0.5, 0.5, 0.5]], "relaxed_in": "r²SCAN+rVV10", "before_relaxation": {"source": "a measured one from the Crystallography Open Database", "space_group": "Fm-3m", "cell": {"a": 6.49}, "sites": [["La", "4a", 0, 0, 0], ["Sb", "4b", 0.5, 0.5, 0.5]]}}, "repeats": [{"of": "relaxation and ground state", "report": ["VASP relaxed LaSb again in r²SCAN+rVV10, from our DFT code's structure but with its own starting spins, with VASP's own PAW files and energies of the elements. Our DFT code's values are in brackets.", "It has space group Fm-3m, with a = 6.536 Å (6.532 Å).", "Formation energy: −1.520 eV per atom (−1.520).", "Volume: 34.90 Å³ per atom (34.83).", "Gap: 0.00 eV (0.00)."], "run_times": {"this_calculation": ["The learned potential PET-OMat, finite-difference Hessian to precondition DFT's relaxation, 2 runs (2 atoms): 9 to 10 s each on 4 vCPUs (AMD EPYC)."]}}], "notes_on_the_results": {"notes": ["Learned potentials relaxed some other structures of this formula and put them higher, and DFT didn't calculate them. The nearest is in space group P4/mmm, and is estimated to lie about 320 meV per atom higher.", "The relaxed crystal is itself among the listed phases, one from the Materials Project, and the Materials Project or the COD lists a sample in its space group.", "No lower state came from starting with parallel spins.", "It has no gap, as the valence and conduction bands overlap, by at least 0.21 eV.", "With spin–orbit coupling it has no gap, as the valence and conduction bands overlap by at least 0.40 eV. Without it there is none, as they overlap by at least 0.21 eV. The two overlaps come from different k-points, so a change in them needn't all be the coupling's."]}, "run_times": {"relaxation_and_ground_state": ["Our DFT code, r²SCAN+rVV10 single point, 4 runs (2 atoms): from 2 s (9×9×9 k-mesh, light settings) to 5 s (9×9×9 k-mesh, spin-polarised, light settings) on 4 vCPUs (AMD EPYC), summing to 13 s.", "Our DFT code, r²SCAN+rVV10 relaxation, 2 runs (2 atoms): 4 s (15×15×15 k-mesh, 2 steps) and 5 s (11×11×11 k-mesh, 4 steps) on 4 vCPUs (AMD EPYC).", "Our DFT code, r²SCAN+rVV10 single point with band energies, 3 runs (2 atoms, 9×9×9 k-mesh): from 3 s (bands at 108 k-points) to 4 s (bands at 332 k-points) on 4 vCPUs (AMD EPYC), summing to 10 s.", "Our DFT code, r²SCAN+rVV10 single point with density of states (2 atoms, 2,000 k-points): 3 s on 4 vCPUs (AMD EPYC).", "Our DFT code, r²SCAN+rVV10+SOC single point with density of states (2 atoms, 2,000 k-points): 4 s on 16 vCPUs (AMD EPYC).", "Our DFT code, r²SCAN+rVV10+SOC single point with band energies (2 atoms, 2,000 k-points, bands at 8 k-points): 6 s on 4 vCPUs (AMD EPYC).", "Together these used 3.8 vCPU-minutes."]}}